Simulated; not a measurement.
{"formula": "RbYTe4", "space_group": "P4/nbm", "property": "Bader charges", "method": {"name": "r²SCAN+rVV10, with Bader's analysis of the density", "program": "our DFT code", "known_error": "In our tests on over 100 crystals, our DFT code's and VASP's mean charges of an element differed by 0.01 e in the median, and by about 0.3 e at most, in perchlorates, where our DFT code's match a calculation with all the electrons."}, "notes": ["A Bader charge is not an oxidation state: in a salt it's usually smaller, and in an alloy it also counts how the atoms share the space.", "Our own script averages the atoms' charges, and gives any maximum of the density on a bond between two like atoms of a non-metal or metalloid to those atoms.", "The values leave out spin–orbit coupling."], "caution": "The crystal's structure or ground state is in some doubt; see the notes after the results.", "values": {"mean_charges_e": {"Rb": 0.79, "Y": 1.82, "Te": -0.65}, "mean_basin_volumes_Å3": {"Rb": 29.8, "Y": 16.4, "Te": 41.0}}, "structure": {"origin_choice": 2, "cell": {"a": 6.848, "c": 8.968}, "sites": [["Rb", "2a", 0.25, 0.25, 0], ["Y", "2b", 0.25, 0.25, 0.5], ["Te", "8m", 0.1055, 0.8945, 0.2965]], "relaxed_in": "r²SCAN+rVV10", "starting_structure": "a calculated one from the Alexandria database"}, "ground_state": {"method": "r²SCAN+rVV10", "program": "our DFT code", "energy_above_hull_meV_per_atom": 0, "magnetic_order": "none"}, "notes_on_the_results": {"notes": ["The remaining notes are on the crystal's structure and ground state.", "In r²SCAN+rVV10, a gap as narrow as this crystal's is often half the real one, or less."]}, "run_times": {"this_property": ["Our DFT code, r²SCAN+rVV10 single point with Bader charges (12 atoms, 96 k-points): 49 s on 4 vCPUs (Intel Xeon)."]}}